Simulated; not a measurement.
{"formula": "BaLaPt2As2", "space_group": "P-3m1", "property": "optical response and colour of a metal", "method": {"name": "r²SCAN", "program": "dft", "known_error": "In our tests on 21 metals, its reflectance near 633 nm missed the measured one by 4 percentage points in the median, but by 19 to 28 in copper, TiN and AuAl₂, and in an earlier test by 38 in VN."}, "notes": ["The spectrum is that of independent particles, without local fields or spin–orbit coupling. The free electrons' damping isn't calculated, but taken as 0.1 eV. The transitions between bands are smeared by 0.1 eV, and their lifetimes, which would smooth peaks and dips, are left out.", "A reflectance is a flat surface's at normal incidence, and the colour is that of its mirror reflection in daylight. They and ε are means over polarisations. The film is free-standing and has that mean ε, and the sunlight is AM1.5G. The sphere is far smaller than the wavelength, and a value for a range is a mean over photon energy. The dip is the lowest clear local minimum from 390 to 750 nm, and its place is only rough.", "r²SCAN misplaces the f levels of La, so the transitions from or to them are unreliable.", "The lowest plasmon is taken as the first energy at which ε₁ rises through zero with an ε₂ under 2, or under 5 if that zero is sharp. The strongest peak of energy loss can lie far higher."], "structure": {"cell": {"a": 4.353, "c": 8.902}, "sites": [["Ba", "1a", 0, 0, 0], ["La", "1b", 0, 0, 0.5], ["Pt", "2d", "1/3", "2/3", 0.2719], ["As", "2d", "1/3", "2/3", 0.7336]], "relaxed_in": "r²SCAN", "starting_structure": "a guess, made by putting other elements into a known structure and scaling its cell"}, "values": {"unscreened_plasma_energy_of_free_electrons_eV": 3.47, "least_unscreened_plasma_energy_over_polarisations_eV": 0.57, "polarisation_of_plasmon_and_onset": "across c", "lowest_plasmon_eV": 5.88, "interband_onset_eV": null, "reflectance_percent": {"450 nm": 28, "550 nm": 34, "633 nm": 44, "650 nm": 45}, "permittivity_at_633_nm": {"ε1": -0.14, "ε2": 8.9}, "dip_in_reflectance": {"wavelength_nm": 470, "reflectance_percent": 27}, "interband_ε2": {"0.5 eV": 12, "0.75 eV": 15, "1 eV": 21, "1.25 eV": 20, "1.5 eV": 18, "2 eV": 8.2, "3 eV": 8.5, "5 eV": 6.1}, "plasmonic_quality_−ε1/ε2_at_633_nm": 0.02, "colour_CIELAB": {"L*": 66, "a*": 5, "b*": 9, "C*": 11}, "sunlight_absorbed_by_an_opaque_piece_percent": 54, "daylight_through_a_10_nm_film_percent": 50, "width_of_hyperbolic_range_eV": 0.23, "absorption_of_a_small_sphere_in_water_um2_per_um3": {"400 to 700 nm": 18, "700 to 1350 nm": 5.9}, "mean_interband_ε2_from_800_to_2500_nm": 18}, "ground_state": {"method": "r²SCAN", "program": "dft", "energy_above_hull_meV_per_atom": 0, "magnetic_order": "none"}, "notes_on_the_results": {"notes": ["The free electrons' plasma energy is 3.47 eV (4.2 across c and 0.6 along c). The plasmon is given for light polarised across c, where the crystal conducts best. That polarisation's ε₁ first rises through zero at 0.83 eV, but with an ε₂ of 26 that is too damped to count as a plasmon. The lowest zero that is sharp, or has little loss, is the plasmon at 5.88 eV. By axis, the lowest plasmons are: 5.88 eV (a zero at 0.83 eV is too damped) across c and none under 8 eV (a zero at 4.77 eV is too damped) along c.", "Up to 8 eV, the mean ε₂ of the transitions between bands has local peaks of 22 at 1.1 eV, 10 at 3.7 eV and 6.6 at 7.3 eV. For light polarised across c, the ε₂ of the transitions between bands is already over 1 at 0.3 eV, the lowest energy that is looked at, so no onset is given. A clear window, in which it stays under 1 just above the plasmon, is looked for only where the plasmon lies under 5 eV.", "At 633 nm, by axis, ε is −3.2 + 9.4i across c and 6.0 + 7.8i along c. Depending on the polarisation, it reflects 50% across c and 32% along c, a contrast of 18 points.", "Between 0.5 and 5 eV, a small sphere of it in water absorbs with its most prominent peak at 4.76 eV, where its cross-section for each volume is 58 μm² per μm³ and ε is −0.08 + 5.2i for the polarisation that absorbs most. The sphere's plasmon needs ε₁ near −3.5 and a small ε₂.", "From 0.3 eV, the lowest energy that is looked at, to 0.53 eV the crystal is hyperbolic: ε₁ is negative for one polarisation and positive for another, and in both larger in size than ε₂. The loss matters least at 0.38 eV, where ε is −83 + 42i across c and 9.5 + 4.5i along c. Its upper end is set by the negative ε₁, and just beyond it ε is −28 + 29i across c."]}, "run_times": {"this_property": ["r²SCAN single point with independent-particle optics (6 atoms, 500 k-points, 113 bands, k·p interpolation between the k-points): 79 s on 4 vCPUs (AMD EPYC)."]}}